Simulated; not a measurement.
{"kind": "the pinning of a ferroelectric domain wall by a point defect", "material": "AlN", "phase": "wurtzite (P6₃mc), whose non-polar parent has flat hexagonal layers. That phase is assumed, and needn't be the stable one, nor switch in practice", "condition": "on its own relaxed lattice", "wall": "180° wall on (10-10), the zigzag inversion boundary IDB*", "defect": "Mg in place of Al paired with O in place of N, neutral", "site": "at (0.333, 0.667, 0) and (−0.333, 0.333, 0) of the non-polar parent's cell", "method": "Plane-wave PAW DFT at 0 K, with no applied field and no zero-point energy, in our DFT code, whose builds are named with the runs below. The main method is r²SCAN+rVV10, on whose forces the structures were relaxed. The periodic cell has 216 sites and two walls, and is 24 Å long. Its vectors are held at the clean cell's, midway through a step. The defect repeats every 9.3 Å along the wall, one to 93 Å², and every energy is for that area. One wall was put at 4 places, 2.7 Å apart. At each, the defect began on its own site, wherever the switching had carried that, and its diffusion wasn't searched. Deep in a domain the defect lies 8.1 Å or more from either wall. Each time DFT relaxed it, the learned potential PET-MAD then relaxed 11 shaken copies, and DFT tried the lowest other forms that it found, and those from the wall's other places, if any. A wall's stated distance leaves out any slide or lean of under a fifth of a step. At its lowest place, the host's moves and any empty site count from a clean cell whose wall lies only about there, which can shift them by 0.1 Å or more. A climbing elastic band joins each place to the next. It began on the clean wall's path, and on another too where PET-MAD found a lower one from other orders of the moving rows. The wall was held flat, so that all the rows of atoms in one plane reverse together, and PET-MAD proposed the band's steps. A wall that moves row by row meets lower barriers. The values in r²SCAN, PBEsol, LDA and HSE06 are single points on the main method's structures, stretched to each one's own lattice, which tend to agree better than separate relaxations would. Our DFT code's energies are on a shifted 2×2×1 k-mesh, at a cutoff of 540 eV (510 in HSE06). Its search for lower electronic states was on for each of those points, which were closed shells, without spin.", "numerical_checks": "For 55 cases in AlN, GaN and ZnO, a cell of 1.5 or 2 times the area, with longer columns, changed 54 bindings by 0.012 eV on average (7% of their mean size, and 0.15 eV at most, though some under 0.04 eV rose by half or more), and one by 0.22 eV, or 46% (GaN's N vacancy with a charge of +3, which took another form in the wider cell). But the barrier through the defect, less the clean wall's, fell in 46 of the 47 that have one, on average by about 100% of its mean size, and in nine enough to change its sign. For three defects in PbTiO₃, at 2.25 times the area, those two changes were 27% and 87%. For six at HfO₂'s Pbca wall, at twice the area, they were 7% and 104%, and for a charged vacancy the second changed sign. At another of HfO₂'s (010) walls three bindings fell by 8 to 38%, most for a charged vacancy that had held the wall partway through a step. So barriers, and such bindings, hold only for the cell that is named. Other walls of fluorites, and the niobates, hadn't been compared so. In 16 cases VASP's bindings on the same structures differed by 4% on average. Three times as many shaken copies changed none of 15 defects in AlN, HfO₂ and PbTiO₃ by over 1 meV, but shakes can miss a lower form altogether. Only fluorites can have had such starts, and the method says if they did. ", "series": ["The 180° wall on (10-10), the zigzag inversion boundary IDB*, in AlN, on its own relaxed lattice, with a defect at (0.333, 0.667, 0) and (−0.333, 0.333, 0) of the non-polar parent's cell, in a supercell of 216 sites, changing the defect", "The 180° wall on (10-10), the zigzag inversion boundary IDB*, in AlN, with Mg in place of Al paired with O in place of N, neutral, at (0.333, 0.667, 0) and (−0.333, 0.333, 0) of the non-polar parent's cell, changing the cell's width"], "lab_check": "No measured barrier or binding energy was found, nor any directly measured wall energy, so those are unchecked. The main method met five of six marks on walls' structure and gap, which were set beforehand. At GaN's (10-10) wall one domain's Ga layers lie 7.5 pm along c from the other's N layers, against a measured 8 ± 1 (7% less), and the wall expands by 4.7 pm, against 0 ± 4, which is the miss (1.7% of the planes' spacing; Labat et al., doi:10.1021/acsnano.5b03857). That plane is lower than (11-20), as is seen. The gap there is unchanged within 0.4%, where luminescence suggests a fall of 0.55% (arXiv:1607.04036). That met its mark only barely, so small changes of a gap shouldn't be trusted. In GaN with 31% Sc, the steps between facing columns are 2% larger for the metals, and 15% smaller for N, than those imaged in a film that its authors modelled at that share (arXiv:2312.08645).", "frame": "The wall lies in the xy plane, with the domain A above it and B below, and a step moves it upwards, so that B grows. From the non-polar parent, A's cations are shifted against its anions towards +x, and B's towards −x, and at a 90° wall both towards +z as well. A row is a line of atoms along x.", "meanings": "The binding energy is how far the lowest of the wall's places lies below the defect deep in the domain that it prefers. It's about zero or negative for a defect that repels the wall. The highest climb is the largest rise from any place to a later one as the wall passes, where steps beyond those calculated are taken to have the clean barrier.", "binding_energy_eV": {"r²SCAN+rVV10": 0.208, "r²SCAN": 0.204, "PBEsol": 0.203, "LDA": 0.21, "HSE06": 0.209}, "energy_deep_in_B_less_that_deep_in_A_eV": {"r²SCAN+rVV10": 0.0, "r²SCAN": 0.0, "PBEsol": 0.0, "LDA": 0.0, "HSE06": 0.0}, "clean_wall's_barrier_eV": {"r²SCAN+rVV10": 3.109, "r²SCAN": 3.11, "PBEsol": 2.868, "LDA": 2.976, "HSE06": 3.071}, "highest_climb_to_pass_the_defect_upwards_and_downwards_eV": {"r²SCAN+rVV10": [3.339, 3.317], "r²SCAN": [3.348, 3.314], "PBEsol": [3.098, 3.071], "LDA": [3.188, 3.186], "HSE06": [3.313, 3.279]}, "agreement": "The methods agree on the sign of the defect's binding energy to the wall, and span 3% of the largest value. The methods agree on the sign of the highest climb to pass the defect, in the harder direction, less the clean wall's barrier, and span 13% of the largest value.", "as_the_wall_passes": {"states": ["defect deep in A", "wall 2.7 Å below the pair's middle", "top of band 1", "wall 0.0 Å above the pair's middle", "top of band 2", "wall 2.7 Å above the pair's middle", "top of band 3", "wall 5.4 Å above the pair's middle", "defect deep in B"], "energies_eV": {"r²SCAN+rVV10": [0.0, 0.043, 3.098, -0.208, 3.131, 0.096, 3.11, 0.012, 0.0], "r²SCAN": [0.0, 0.043, 3.103, -0.204, 3.144, 0.096, 3.111, 0.012, 0.0], "PBEsol": [0.0, 0.038, 2.846, -0.203, 2.895, 0.089, 2.87, 0.011, 0.0], "LDA": [0.0, 0.039, 2.954, -0.21, 2.977, 0.091, 2.978, 0.011, 0.0], "HSE06": [0.0, 0.041, 3.056, -0.209, 3.104, 0.094, 3.073, 0.011, 0.0]}}, "in_r²SCAN+rVV10": {"clean_wall_energy_mJ_per_m2": 257, "single_domain": {"lattice_Å": {"a": 3.104, "c": 4.973}, "change_of_polarisation_as_the_wall_passes_by_Berry_phases_µC_per_cm2": 269.7}, "deep_in_A": {"Mg in place of Al": {"distances_to_the_nearest_counter_ions_Å": [1.99, 1.99, 2.02, 2.08, 3.03], "Bader_charge": 1.7}, "O in place of N": {"distances_to_the_nearest_counter_ions_Å": [1.89, 1.89, 1.91, 2.08, 3.18], "Bader_charge": -1.78}, "from_the_first_part_to_the_second_Å": [-0.64, 0.0, -1.98], "furthest_move_of_a_host_atom": "N, by 0.12 Å"}, "deep_in_B": {"Mg in place of Al": {"distances_to_the_nearest_counter_ions_Å": [1.99, 1.99, 2.02, 2.08, 3.03], "Bader_charge": 1.7}, "O in place of N": {"distances_to_the_nearest_counter_ions_Å": [1.89, 1.89, 1.91, 2.08, 3.18], "Bader_charge": -1.78}, "from_the_first_part_to_the_second_Å": [0.64, 0.0, -1.98], "furthest_move_of_a_host_atom": "N, by 0.12 Å"}, "at_the_lowest_of_the_wall's_places": {"Mg in place of Al": {"distances_to_the_nearest_counter_ions_Å": [1.97, 1.97, 2.06, 2.07, 2.98], "Bader_charge": 1.7}, "O in place of N": {"distances_to_the_nearest_counter_ions_Å": [1.86, 1.86, 1.96, 2.06, 3.14], "Bader_charge": -1.78}, "from_the_first_part_to_the_second_Å": [0.03, 0.0, -2.06], "furthest_move_of_a_host_atom": "N, by 0.13 Å"}}, "from_the_last_filled_level_to_the_first_empty_one_on_the_k-mesh_deep_in_A_deep_in_B_and_at_the_lowest_place_eV": {"r²SCAN+rVV10": [5.26, 5.26, 5.25], "HSE06": [6.04, 6.04, 6.02], "with_the_walls_and_no_defect": {"r²SCAN+rVV10": 5.5, "HSE06": 6.26}}, "structure_in_r²SCAN+rVV10": {"about": "The atoms within 3.9 Å of the first-named part of the defect at the lowest of the wall's places, in Å from it.", "atoms": ["Mg 0.000 0.000 0.000", "N -0.565 -1.656 0.908", "N -0.565 1.656 0.908", "O 0.029 0.000 -2.063", "N 2.068 0.000 -0.079", "Al 1.976 0.000 -1.894", "N -2.979 0.000 -0.021", "Al -2.412 -1.571 0.863", "Al -2.412 1.571 0.863", "Al 0.064 -1.565 2.649", "Al 0.064 1.565 2.649", "Al 2.560 1.543 0.834", "Al 2.561 -1.543 0.834", "Al 0.066 -3.108 0.007", "Al 0.066 3.108 0.007", "Al -0.607 1.585 -2.805", "Al -0.607 -1.586 -2.805", "N -0.519 0.000 3.542", "N -0.024 3.087 -1.897", "N -0.024 -3.087 -1.897", "N 1.968 -1.551 2.635", "N 1.968 1.551 2.635", "Al -3.110 0.000 -1.886", "N 1.991 3.107 -0.027", "N 1.991 -3.107 -0.027"]}, "run_times": ["r²SCAN+rVV10 relaxation of the unit cell in our DFT code, with starts or steps proposed by the learned potential PET-MAD, and its Berry phases (4 atoms): 26 s on 8 vCPUs (AMD EPYC).", "r²SCAN+rVV10 relaxations and elastic bands of a clean wall in our DFT code, with starts or steps proposed by the learned potential PET-MAD (36 atoms): 259 s on 8 vCPUs (AMD EPYC).", "r²SCAN+rVV10 single points in our DFT code, with a search for lower electronic states, 2 runs (36 to 216 atoms): 39 to 346 s each on 8 vCPUs (AMD EPYC).", "r²SCAN+rVV10 relaxations and elastic bands of the clean wall in the defect's cell, in our DFT code, with starts or steps proposed by the learned potential PET-MAD (216 atoms): 1,138 s on 16 vCPUs (AMD EPYC).", "r²SCAN+rVV10 relaxations of the defect with the wall at one place, in our DFT code, with starts or steps proposed by the learned potential PET-MAD, 6 runs (216 atoms): 119 to 181 s each on 16 vCPUs (AMD EPYC).", "r²SCAN+rVV10 relaxations in our DFT code, where the defect's forms at the wall's places differed, from each other's: 8 s on 16 vCPUs (AMD EPYC).", "r²SCAN+rVV10 elastic bands of one step of the wall, in our DFT code, with starts or steps proposed by the learned potential PET-MAD, 3 runs (216 atoms): 769 to 1,237 s each on 16 vCPUs (AMD EPYC).", "r²SCAN relaxation of the unit cell in our DFT code, with starts or steps proposed by the learned potential PET-MAD, and its Berry phases (4 atoms): 22 s on 8 vCPUs (AMD EPYC).", "r²SCAN single points in our DFT code, with a search for lower electronic states (216 atoms): 166 s on 8 vCPUs (AMD EPYC).", "PBEsol relaxation of the unit cell in our DFT code, with starts or steps proposed by the learned potential PET-MAD, and its Berry phases (4 atoms): 20 s on 8 vCPUs (AMD EPYC).", "PBEsol single points in our DFT code, with a search for lower electronic states (216 atoms): 149 s on 8 vCPUs (AMD EPYC).", "LDA relaxation of the unit cell in our DFT code, with starts or steps proposed by the learned potential PET-MAD, and its Berry phases (4 atoms): 17 s on 8 vCPUs (AMD EPYC).", "LDA single points in our DFT code, with a search for lower electronic states (216 atoms): 111 s on 8 vCPUs (AMD EPYC).", "HSE06 relaxation of the unit cell in our DFT code, with starts or steps proposed by the learned potential PET-MAD (4 atoms): 19 s on 8 vCPUs (AMD EPYC).", "HSE06 single points in our DFT code, with a search for lower electronic states, 2 runs (216 atoms): 57 to 107 s each on one H200.", "r²SCAN+rVV10 single points in our DFT code, with a search for lower electronic states (216 atoms): 427 s on 16 vCPUs (AMD EPYC).", "r²SCAN single points in our DFT code, with a search for lower electronic states (216 atoms): 313 s on 16 vCPUs (Intel Xeon).", "PBEsol single points in our DFT code, with a search for lower electronic states (216 atoms): 232 s on 16 vCPUs (AMD EPYC).", "LDA single points in our DFT code, with a search for lower electronic states (216 atoms): 210 s on 16 vCPUs (AMD EPYC)."]}